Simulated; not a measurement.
{"formula": "LiGdPo2", "space_group": "R-3m", "property": "refractive index and optical absorption", "method": {"name": "r²SCAN+rVV10 by independent particles, moved to HSE06's gap, without excitons, local fields, phonons or spin–orbit coupling", "program": "dft", "known_error": "In our test on PbTe, whose gap spin–orbit coupling nearly closes, this method falsely made it a solar cell of 28% efficiency."}, "notes": ["In a magnet one shift for all transitions is crude, and those within an ion's own shell, which colour many such crystals, are missing. With Po, spin–orbit coupling could lower the edge by anything from almost nothing to about 1.2 eV, and no value from this spectrum is corrected for that. If p, d or f levels of Po form a band edge, spin–orbit coupling mixes them, which can brighten a weak or forbidden transition, though not one that parity forbids, and can shrink the spread between polarisations. r²SCAN+rVV10 misplaces the f levels of Gd, so the transitions from or to them are unreliable.", "Spin–orbit coupling, which is left out, may change the gap and this spectrum.", "The onsets share the error of HSE06's gap. We have no test against measurement on compounds of Po or At, and in our tests on 56 of Tl, Pb or Bi, HSE06 without spin–orbit coupling missed the measured gap by 0.5 eV on average, and was usually too wide.", "The remaining notes are on the crystal's structure and ground state.", "Nearly all the compounds of Po from which the hull is built are copies of like elements' compounds, so a missing competing phase is likelier than usual.", "The ground state's two gaps alone don't show whether spin–orbit coupling has inverted the bands.", "Without spin–orbit coupling, the gap in r²SCAN+rVV10 of a compound of Pb, Bi or Po can be far wider than the real one, as it is in PbTe and Bi₂Te₃.", "With spin–orbit coupling a gap in r²SCAN+rVV10 is usually too narrow, unless the bands are inverted, so it needn't be nearer the real one than the gap without.", "r²SCAN+rVV10 can choose the wrong magnetic order, or give one to a crystal that really has none."], "caution": "Some of these results are doubtful; see the notes after them.", "values": {"refractive_index_at_long_wavelengths": 3.02, "electronic_permittivity": 9.14, "refractive_index_at_589_nm": 3.79, "refractive_index_at_589_nm_by_polarisation": {"across c": 3.94, "along c": 3.49}, "birefringence_at_long_wavelengths": 0.171, "birefringence_at_589_nm": 0.465, "abbe_number": null, "onset_of_direct_absorption_at_1_per_μm_eV": 1.73, "onset_above_band_gap_eV": 0.5, "onset_of_direct_absorption_at_10_per_μm_eV": 2.38, "direct_absorption_at_589_nm_per_μm": 5.8, "efficiency_of_an_ideal_solar_cell_0.5_μm_thick_by_direct_absorption_percent": 19.5}, "structure": {"cell": {"a": 4.455, "c": 21.618}, "sites": [["Li", "3a", 0, 0, 0], ["Gd", "3b", 0, 0, 0.5], ["Po", "6c", 0, 0, 0.2532]], "relaxed_in": "r²SCAN+rVV10", "starting_structure": "a guess, made by putting other elements into another crystal's structure, with its cell estimated from like compounds, by learned potentials and a fit to DFT's volumes"}, "ground_state": {"method": "r²SCAN+rVV10", "program": "dft", "energy_above_hull_meV_per_atom": 0, "magnetic_order": "antiferromagnetic"}, "notes_on_the_results": {"notes": ["Spin–orbit coupling takes much of r²SCAN+rVV10's gap, so this spectrum, which lacks it, may be far from the real one.", "Every transition is moved up by 0.22 eV, which makes the least direct gap 1.52 eV, as in HSE06. The band gap in HSE06 is 1.23 eV, and without phonons nothing is absorbed between the two.", "The transition across r²SCAN+rVV10's least direct gap is weak: its Kane energy 2|p|²/m is 0.32 eV, as a mean over polarisations (0.48 across c and 0.00 along c). That is summed over the 2 transitions within about 0.03 eV of the lowest. The first transition at that point whose mean Kane energy is 1 eV or more lies 1.06 eV higher.", "Some polarisation reaches 1 per μm at 1.56 eV, and at 1.93 eV all of them do, a spread of 0.37 eV. By axis, it is first reached at 1.66 eV across c and 1.93 eV along c.", "Up to 9 eV, the mean ε₂, smoothed by 0.1 eV, has peaks of 15 at 2.7 eV and 14 at 5.2 eV.", "Light of 589 nm lies above the direct gap, so the index there is the real part of a complex one, which we haven't tested and which can change fast with the wavelength. The mean index rises by 1.1728 from 656 to 486 nm, for an Abbe number of 2.4, which doesn't count, since the crystal absorbs at or near those wavelengths.", "Sunlight (AM1.5G) offers 38.5 mA/cm² above the band gap of 1.23 eV, of which a film 500 nm thick on a mirror, with no reflection at its front, absorbs 23.0 by direct transitions. With only the radiative loss of a perfect absorber with that gap, a film's efficiency would be 19.5%.", "The order of its spins splits polarisations that the given structure makes alike, so the spread of the onsets is unsure, and the birefringence may owe something to that order."]}, "run_times": {"this_property": ["HSE06 single point with band energies (8 atoms, 36 k-points, bands at 5 k-points, spin-polarised): 86 s on 16 vCPUs (Intel Xeon).", "PBEsol+U single point (8 atoms, 12 k-points, spin-polarised): 4 s on 4 vCPUs (AMD EPYC).", "HSE06 single point (8 atoms, 36 k-points, spin-polarised): 39 s on 16 vCPUs (Intel Xeon).", "r²SCAN+rVV10 single point with independent-particle optics, 2 runs (8 atoms, 196 k-points, spin-polarised): 49 s (1 k-point for the optics, 38 empty bands) and 12 min (68 empty bands, k·p interpolation between the k-points) on 16 vCPUs (Intel Xeon).", "Together these used 4.0 vCPU-hours."]}}